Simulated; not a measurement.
{"material": "TiSi on β-Ga₂O₃(001)", "family": "contacts to zinc oxide and gallium oxide", "design": {"semiconductor": "beta-Ga2O3", "face": "(001)", "contact": "TiSi"}, "name": "TiSi on β-Ga₂O₃(001)", "semiconductor": "beta-Ga2O3", "semiconductor_face": "(001)", "contact": "TiSi", "contact_structure": "FeB type", "contact_space_group": "Pnma", "spin": "none, so any magnetic order is left out", "terminating_element": null, "segregated_element": null, "method": "Periodic cells of alternating semiconductor and contact, each with two interfaces and its own orientation of the contact, which takes the strain. The learned potential PET-MAD chose each cell's endings and arrangement. The DFT code then relaxed all but the semiconductor's middle in r²SCAN (PAW, 480 eV). A barrier joins r²SCAN's Fermi level to the bulk's HSE06 band edges through the electrostatic potential in that middle. It and the interface energy are means of the cell's two interfaces. The interface energy is against the bulk semiconductor and the strained contact, whose strain energy is the learned potential's, at the chemical potentials given, which are in the middle of any range that is left free, and against the pure element for any added atoms. That with no reservoir has each cell at the potentials that favour it least, of those that the two crystals allow. A relaxation has settled once its forces are under 0.12 eV/Å and the next step promises under 0.03 eV, or once they are under 0.35 eV/Å and two steps have gained under 0.03 eV.", "check_against_measurements": {"summary": "This method failed its comparison with measurements on such contacts. Against published electron barriers of 28 contacts on ZnO and β-Ga₂O₃, it was 0.57 eV off (root mean square), and 0.28 eV too low on average. The difference between two contacts was 0.75 eV off, which is worse than the 0.25 eV of predicting none, as it makes barriers vary with the metal far more than measured ones do. Compounds and interface energies are unchecked. That comparison came before the search was made to favour stoichiometric faces, and a rerun of most of its cases was still worse than predicting none. The calculated gaps of ZnO and β-Ga₂O₃ are only 2.50 and 4.19 eV, against a measured 3.35 (as quoted in Allen's thesis, University of Canterbury, 2008) and 4.88 (as quoted by Mock et al., Physical Review B 96, 245205, 2017), so hole barriers are probably too low. So these values are this method's, and aren't known to be a real contact's.", "properties": {}}, "notes": ["every interface is clean and at 0 K; the search lets the outer 3 to 4 Å of each crystal mix, which for a reactive metal can take up most or all of the contact, as that may be only 11 Å thick", "the search is short and can miss the lowest arrangement, and the barriers have no image lowering or band bending", "the k-mesh is shifted to leave out the zone's centre, so states at a band's very edge aren't sampled; a negative barrier means that the Fermi level lies in the band, and its size is rough", "in choosing the cells, any more or less O than a stoichiometric face has was priced at whichever end of the semiconductor's range of chemical potentials favours it least"], "caution": "Some of these results are doubtful; see the notes after them.", "electron_barrier_eV": 0.01, "hole_barrier_eV": 4.17, "hse06_band_gap_eV": 4.19, "interface_energy_J_per_m2": -3.13, "interface_energy_with_no_reservoir_J_per_m2": 0.55, "values_are": "means over the cells", "cells_without_a_result": 0, "barrier_standard_error_eV": 0.27, "barrier_standard_error_is": "from the 0.27 eV by which such a contact's cells usually scatter", "chemical_potentials_against_the_elements_eV": {"Ga": -2.61, "O": -1.74, "Ti": -0.8, "Si": -0.8}, "cells": [{"contact_face": "(100)", "contact_strains_percent": [5.6, -2.7], "area_angstrom2": 37.2, "formula": "Ga28O50Si20Ti24", "electron_barrier_eV": 0.01, "hole_barrier_eV": 4.17, "interface_energy_J_per_m2": -3.13, "k_mesh": [4, 4, 1], "largest_force_eV_per_angstrom": 0.038, "relaxation_settled": true, "thickest_mixed_layer_angstrom": 1.2, "contact_atoms": 44, "contact_atoms_over_3.6_angstrom_from_the_semiconductors": 26, "structure_from_the_learned_potential": {"lattice_angstrom": [[-6.077, 0.0, 0.0], [1.519, -6.128, 0.0], [2.224, -2.959, 39.97]], "species": ["Ti", "Ti", "Si", "Si", "Si", "Si", "Ti", "Ti", "Ti", "O", "O", "O", "O", "O", "Ti", "Ga", "Ga", "O", "O", "O", "O", "Ga", "Ga", "O", "O", "Ga", "Ga", "O", "O", "O", "O", "Ga", "Ga", "O", "O", "Ga", "Ga", "O", "O", "O", "O", "Ga", "Ga", "O", "O", "Ga", "Ga", "O", "O", "O", "O", "Ga", "Ga", "O", "O", "Ga", "Ga", "O", "O", "O", "O", "Ga", "Ga", "O", "O", "Ga", "Ga", "O", "O", "O", "O", "Ga", "Ga", "O", "O", "Ga", "Ga", "O", "O", "O", "O", "Ga", "Ga", "Ti", "O", "O", "O", "O", "O", "Ti", "Ti", "Ti", "Si", "Si", "Si", "Si", "Ti", "Ti", "Ti", "Ti", "Si", "Si", "Si", "Si", "Ti", "Ti", "Ti", "Ti", "Si", "Si", "Si", "Si", "Ti", "Ti", "Ti", "Ti", "Si", "Si", "Si", "Si", "Ti", "Ti"], "cartesian_positions_angstrom": [[-0.297, -1.825, -14.738], [-2.522, -4.824, -14.695], [-4.479, -3.339, -13.855], [-2.313, -0.183, -13.639], [-4.568, -5.761, -13.366], [-2.278, -2.554, -13.165], [-4.559, -1.269, -12.261], [-0.046, -4.116, -11.926], [-3.204, -4.424, -11.685], [0.031, -2.144, -11.391], [-4.464, -0.05, -10.718], [-1.562, -0.105, -10.638], [-4.62, -4.103, -10.487], [-1.597, -3.974, -10.374], [-1.334, -2.048, -10.162], [-1.501, -5.765, -9.45], [-4.607, -5.679, -9.426], [-2.902, -1.49, -8.837], [-0.12, -1.47, -8.82], [-3.053, -5.548, -8.178], [-0.004, -5.452, -8.113], [-4.525, -1.354, -7.485], [-1.539, -1.27, -7.334], [-4.541, -3.238, -7.261], [-1.538, -3.22, -7.206], [-3.037, -4.207, -6.825], [-0.003, -4.127, -6.796], [0.031, -0.972, -6.291], [-3.069, -0.912, -6.269], [-3.043, -4.638, -5.06], [0.003, -4.634, -5.054], [0.0, -1.377, -4.484], [-3.038, -1.377, -4.484], [-4.557, -2.371, -4.196], [-1.519, -2.371, -4.196], [-4.557, -4.28, -3.866], [-1.519, -4.28, -3.866], [0.0, -0.043, -3.178], [-3.038, -0.043, -3.178], [-3.038, -4.115, -2.462], [0.0, -4.115, -2.462], [-3.038, -6.005, -1.775], [0.0, -6.005, -1.775], [-4.557, -1.787, -1.445], [-1.519, -1.787, -1.445], [-3.038, -2.78, -1.156], [0.0, -2.78, -1.156], [-4.557, -5.652, -0.616], [-1.519, -5.652, -0.616], [-3.038, -3.248, 0.616], [0.0, -3.248, 0.616], [-4.557, -6.119, 1.156], [-1.519, -6.119, 1.156], [-4.557, -0.985, 1.445], [-1.519, -0.985, 1.445], [-4.557, -2.894, 1.775], [-1.519, -2.894, 1.775], [-4.557, -4.785, 2.462], [-1.519, -4.785, 2.462], [-3.038, -2.729, 3.178], [0.0, -2.729, 3.178], [-3.038, -4.619, 3.866], [0.0, -4.619, 3.866], [-4.557, -0.401, 4.196], [-1.519, -0.401, 4.196], [-3.038, -1.394, 4.484], [0.0, -1.394, 4.484], [-4.56, -4.265, 5.054], [-1.515, -4.262, 5.061], [-3.008, -1.859, 6.268], [-0.032, -1.8, 6.291], [-4.553, -4.772, 6.797], [-1.519, -4.693, 6.825], [-3.019, -5.681, 7.204], [-0.015, -5.662, 7.26], [-4.538, -1.502, 7.334], [-1.553, -1.418, 7.484], [-4.551, -3.446, 8.115], [-1.503, -3.35, 8.174], [0.124, -1.302, 8.82], [-3.173, -1.281, 8.836], [0.048, -3.215, 9.427], [-3.055, -3.131, 9.45], [-4.739, -0.721, 10.165], [-2.956, -4.92, 10.374], [0.07, -4.792, 10.485], [-4.51, -2.658, 10.641], [-1.606, -2.72, 10.715], [-0.031, -0.624, 11.39], [-1.344, -4.477, 11.679], [-4.501, -4.784, 11.933], [-1.512, -1.506, 12.263], [-3.787, -0.216, 13.159], [0.011, -3.143, 13.366], [-3.764, -2.583, 13.642], [-0.073, -5.558, 13.852], [-2.037, -4.076, 14.689], [-5.777, -0.946, 14.73], [-4.999, -4.012, 15.6], [-2.783, -1.015, 15.566], [-3.078, -5.604, 16.497], [-0.813, -2.542, 16.46], [-0.769, -0.133, 17.015], [-3.028, -3.197, 17.043], [-4.896, -1.701, 17.901], [-1.078, -4.752, 17.912], [-4.139, -4.761, 18.823], [-1.846, -1.686, 18.82], [-3.799, -0.131, 19.698], [-0.004, -3.193, 19.713], [-0.051, -5.601, 20.267], [-3.845, -2.538, 20.253], [-5.788, -0.972, 21.141], [-2.005, -4.048, 21.144], [-5.031, -4.033, 22.063], [-2.771, -0.98, 22.053], [-3.08, -5.598, 22.95], [-0.821, -2.533, 22.921], [-0.771, -0.127, 23.468], [-3.036, -3.187, 23.502], [-4.928, -1.723, 24.366], [-1.067, -4.716, 24.4]]}, "structure_relaxed_in_r2scan": {"lattice_angstrom": [[-6.077, 0.0, 0.0], [1.519, -6.128, 0.0], [2.183, -3.018, 39.866]], "species": ["Ti", "Ti", "Si", "Si", "Si", "Si", "Ti", "Ti", "Ti", "O", "O", "O", "O", "O", "Ti", "Ga", "Ga", "O", "O", "O", "O", "Ga", "Ga", "O", "O", "Ga", "Ga", "O", "O", "O", "O", "Ga", "Ga", "O", "O", "Ga", "Ga", "O", "O", "O", "O", "Ga", "Ga", "O", "O", "Ga", "Ga", "O", "O", "O", "O", "Ga", "Ga", "O", "O", "Ga", "Ga", "O", "O", "O", "O", "Ga", "Ga", "O", "O", "Ga", "Ga", "O", "O", "O", "O", "Ga", "Ga", "O", "O", "Ga", "Ga", "O", "O", "O", "O", "Ga", "Ga", "Ti", "O", "O", "O", "O", "O", "Ti", "Ti", "Ti", "Si", "Si", "Si", "Si", "Ti", "Ti", "Ti", "Ti", "Si", "Si", "Si", "Si", "Ti", "Ti", "Ti", "Ti", "Si", "Si", "Si", "Si", "Ti", "Ti", "Ti", "Ti", "Si", "Si", "Si", "Si", "Ti", "Ti"], "cartesian_positions_angstrom": [[-0.275, -1.778, -14.677], [-2.481, -4.8, -14.652], [-4.454, -3.326, -13.841], [-2.271, -0.171, -13.669], [-4.54, -5.702, -13.36], [-2.259, -2.531, -13.165], [-4.518, -1.228, -12.265], [-0.012, -4.048, -11.953], [-3.202, -4.368, -11.631], [0.072, -2.112, -11.388], [-4.476, -0.013, -10.69], [-1.563, -0.159, -10.605], [-4.668, -4.112, -10.471], [-1.578, -3.984, -10.374], [-1.309, -2.066, -10.203], [-1.498, -5.774, -9.455], [-4.598, -5.706, -9.452], [-2.927, -1.48, -8.772], [-0.11, -1.467, -8.771], [-3.056, -5.528, -8.158], [-0.003, -5.443, -8.105], [-4.526, -1.345, -7.502], [-1.54, -1.254, -7.341], [-4.542, -3.218, -7.166], [-1.537, -3.205, -7.136], [-3.036, -4.207, -6.822], [-0.004, -4.132, -6.796], [0.028, -0.945, -6.263], [-3.068, -0.89, -6.241], [-3.041, -4.624, -5.034], [0.002, -4.622, -5.028], [0.0, -1.377, -4.484], [-3.038, -1.377, -4.484], [-4.557, -2.371, -4.196], [-1.519, -2.371, -4.196], [-4.557, -4.28, -3.866], [-1.519, -4.28, -3.866], [0.0, -0.043, -3.178], [-3.038, -0.043, -3.178], [-3.038, -4.115, -2.462], [0.0, -4.115, -2.462], [-3.038, -6.005, -1.775], [0.0, -6.005, -1.775], [-4.557, -1.787, -1.445], [-1.519, -1.787, -1.445], [-3.038, -2.78, -1.156], [0.0, -2.78, -1.156], [-4.557, -5.652, -0.616], [-1.519, -5.652, -0.616], [-3.038, -3.248, 0.616], [0.0, -3.248, 0.616], [-4.557, -6.119, 1.156], [-1.519, -6.119, 1.156], [-4.557, -0.985, 1.445], [-1.519, -0.985, 1.445], [-4.557, -2.894, 1.775], [-1.519, -2.894, 1.775], [-4.557, -4.785, 2.462], [-1.519, -4.785, 2.462], [-3.038, -2.729, 3.178], [0.0, -2.729, 3.178], [-3.038, -4.619, 3.866], [0.0, -4.619, 3.866], [-4.557, -0.401, 4.196], [-1.519, -0.401, 4.196], [-3.038, -1.394, 4.484], [0.0, -1.394, 4.484], [-4.559, -4.275, 5.028], [-1.516, -4.272, 5.033], [-3.006, -1.881, 6.241], [-0.026, -1.826, 6.264], [-4.551, -4.763, 6.796], [-1.519, -4.688, 6.822], [-3.018, -5.69, 7.137], [-0.014, -5.676, 7.166], [-4.533, -1.514, 7.34], [-1.548, -1.421, 7.5], [-4.551, -3.453, 8.104], [-1.498, -3.366, 8.158], [0.112, -1.295, 8.769], [-3.144, -1.282, 8.769], [0.046, -3.184, 9.452], [-3.054, -3.116, 9.455], [-4.765, -0.695, 10.199], [-2.973, -4.905, 10.376], [0.116, -4.776, 10.474], [-4.508, -2.598, 10.603], [-1.595, -2.747, 10.69], [-0.067, -0.649, 11.387], [-1.348, -4.518, 11.633], [-4.538, -4.844, 11.956], [-1.551, -1.532, 12.268], [-3.812, -0.226, 13.169], [-0.008, -3.184, 13.361], [-3.796, -2.587, 13.672], [-0.095, -5.56, 13.845], [-2.066, -4.083, 14.658], [-5.793, -0.98, 14.682], [-5.04, -4.021, 15.648], [-2.788, -1.012, 15.6], [-3.108, -5.614, 16.476], [-0.84, -2.541, 16.455], [-0.79, -0.149, 17.01], [-3.045, -3.221, 17.031], [-4.905, -1.721, 17.841], [-1.093, -4.764, 17.852], [-4.148, -4.782, 18.823], [-1.86, -1.713, 18.822], [-3.812, -0.154, 19.654], [-0.017, -3.214, 19.667], [-0.07, -5.617, 20.219], [-3.865, -2.557, 20.206], [-5.81, -0.989, 21.05], [-2.022, -4.058, 21.051], [-5.054, -4.05, 22.032], [-2.79, -1.007, 22.022], [-3.093, -5.622, 22.863], [-0.838, -2.551, 22.842], [-0.775, -0.158, 23.396], [-3.042, -3.231, 23.418], [-4.92, -1.751, 24.224], [-1.095, -4.76, 24.272]]}}], "notes_on_the_results": {"notes": ["in cell 1 one or more of the contact's atoms have at least four O neighbours, as in their oxide, which the mixed layer's thickness can miss; the barrier is that of this reacted interface", "in cell 1 the two interfaces together hold much more O than the semiconductor's formula gives, as the search could add and remove atoms; a real contact with less O to draw on could have another barrier", "at electron barriers under 0.31 eV the Fermi level is inside r²SCAN's own conduction band, whose electrons may hold the barrier up", "a negative interface energy may mean that the two crystals gain by reacting, or may come from where a free chemical potential was put in its range. The barrier is that of the arrangements found, and another search could give a different one", "the search could add or remove atoms at the chemical potentials given, as if from a reservoir, and the interface energy includes what that gained; had the two crystals been their only source, with pure elements left over, the same cells would give 0.55 J/m², or less if those elements reacted in turn", "the valence edge is the highest level on the k-mesh, without spin–orbit coupling, so the gap and the hole barrier may be a little over this method's converged values"]}, "run_times": ["structure search with the learned potential PET-MAD, 2 runs (122 to 242 atoms): 630 to 1,864 s each on 16 vCPUs (AMD EPYC).", "r²SCAN relaxation (122 atoms): 180 s on 16 vCPUs (AMD EPYC).", "r²SCAN single point (122 atoms): 276 s on 16 vCPUs (Intel Xeon)."]}